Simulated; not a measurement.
{"formula": "UNiSb2", "space_group": "P4/nmm", "property": "band gap", "method": {"name": "HSE06, without phonons or spin–orbit coupling", "program": "dft", "known_error": "In our tests HSE06 closed several narrow gaps, of up to 0.3 eV, and an optical one of 0.75 eV. A zero can also be false where the real crystal has a lower symmetry."}, "notes": ["The run keeps the crystal's symmetry, so it could miss a gap that needs orbitals or charges to order.", "The remaining notes are on the crystal's structure and ground state.", "A partly filled 5f shell has several states in r²SCAN, and a calculation can end in one that is up to 0.1 eV per atom above the lowest, with another gap and another ranking of the magnetic orders. In our tests, r²SCAN's volumes for metals with moments on uranium ran from 4% too small to 7% too large.", "DFT can miss strong correlation in the 5f bands of uranium, so the real states at the Fermi level may be quite different.", "r²SCAN can give a metal moments that are too large, or that the real one lacks, and can choose the wrong order."], "caution": "The crystal's structure or ground state is in some doubt; see the notes after the results.", "structure": {"origin_choice": 2, "cell": {"a": 4.384, "c": 9.305}, "sites": [["U", "2c", 0.25, 0.25, 0.2348], ["Ni", "2a", 0.75, 0.25, 0], ["Sb", "2b", 0.75, 0.25, 0.5], ["Sb", "2c", 0.25, 0.25, 0.8556]], "relaxed_in": "r²SCAN", "starting_structure": "a calculated one from the Materials Project"}, "values": {"band_gap_eV": 0.0}, "ground_state": {"method": "r²SCAN", "program": "dft", "energy_above_hull_meV_per_atom": 30, "band_gap_eV": 0.0, "band_gap_with_spin_orbit_eV": 0.0, "magnetic_order": "antiferromagnetic"}, "notes_on_the_results": {"notes": ["The remaining notes are on the crystal's structure and ground state.", "The ground state's moments on uranium are the spins alone, without the orbital moments that spin–orbit coupling brings. The real moments on uranium, and their order, may be quite different, and in many such metals they vanish."]}, "run_times": {"this_property": ["HSE06 single point with band energies, 4 runs (8 atoms, 72 k-points, bands at 8 k-points, spin-polarised): 5.1 to 14 min each on 16 vCPUs, summing to 31 min.", "PBEsol+U single point, 3 runs (8 atoms, 16 k-points, spin-polarised): 14 to 21 s each on 4 vCPUs (AMD EPYC), summing to 53 s.", "PBEsol+U search for the lowest filling of the orbitals (8 atoms, 16 k-points, spin-polarised, light settings): 24 s on 4 vCPUs (AMD EPYC).", "Together these used 8.3 vCPU-hours."]}}